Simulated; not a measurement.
{"formula": "Ba2MgF6", "space_group": "P-3m1", "property": "band gap", "method": {"name": "HSE06, without phonons or spin–orbit coupling, but for the values that name the coupling", "program": "dft"}, "notes": ["HSE06's band edges were sought on its k-mesh, at points where the ground state's bands lie at or near their edges, and where its own levels pointed to a narrower gap. So a place that symmetry doesn't fix is usually taken from those bands, and is only rough.", "Coordinates of k are in the reciprocal axes of the conventional cell."], "structure": {"cell": {"a": 5.747, "c": 4.491}, "sites": [["Ba", "2d", "1/3", "2/3", 0.2716], ["Mg", "1a", 0, 0, 0], ["F", "6i", 0.1696, 0.8304, 0.7684]], "relaxed_in": "r²SCAN", "starting_structure": "a calculated one from the Open Quantum Materials Database"}, "values": {"band_gap_eV": 9.57, "gap_type": "indirect", "valence_top_at": "Γ", "conduction_bottom_at": "near k = (0.03, 0.02, 0.35)", "least_direct_gap_eV": 9.84, "least_direct_gap_at": "near k = (0.02, 0.05, 0.35)", "band_gap_with_spin_orbit_eV": 9.55}, "ground_state": {"method": "r²SCAN", "program": "dft", "energy_above_hull_meV_per_atom": 7, "band_gap_eV": 8.22, "magnetic_order": "none"}, "notes_on_the_results": {"notes": ["The gap with spin–orbit coupling is HSE06's, less the 0.02 eV that the coupling takes from the gap in r²SCAN on this structure."], "on_the_method": {"known_error": "In our tests on 19 halides to which it gave over 6 eV, HSE06 was 2 eV narrower than the measured gap on average."}}, "run_times": {"this_property": ["HSE06 single point with band energies (9 atoms, 60 k-points, bands at 6 k-points): 13 s on 16 vCPUs (AMD EPYC).", "r²SCAN+SOC single point with band energies (9 atoms, 80 k-points, with a search for the band edges over many further k-points): 6 s on 16 vCPUs (AMD EPYC).", "Together these used 5.1 vCPU-minutes.", "Of these, the runs added for a study of the band edges with spin–orbit coupling (methods run: r²SCAN+SOC) used 96 vCPU-seconds.", "A calculation may also rest on runs that weren't added for it."]}}